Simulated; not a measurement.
{"formula": "Ba2YAlSe5", "space_group": "P-1", "property": "point defect", "of": {"defect": "Zr on Y's site"}, "method": {"name": "r²SCAN+rVV10 supercell at one k-point, searched from several starting structures in PBEsol, corrected for its size, and set against HSE06's band edges", "program": "VASP 6.6.1, with our DFT code for the band edges and the permittivity, our DFT code for the search for higher spins, and pydefect 0.10.1 for the correction"}, "notes": ["Charges from +1 to −1 were calculated, in a supercell of 54 atoms whose images lie 10.6 Å apart. There, at one mean-value k-point, away from Γ, VASP relaxed eleven defect structures with PBEsol, and then, with r²SCAN+rVV10, the best at each charge that the defect held. A relaxation stops, often at its first step in the second functional, once it is predicted to gain under 4 meV more in the first or 8 meV in the second, and that gain is counted. One that runs out of steps may have up to 50 meV left. The size correction (after Kumagai and Oba) uses a static permittivity of 11.5 to 12.5 by axis.", "Where Zr has a partly filled d or f shell, its levels are less sure, since r²SCAN misplaces such a shell.", "The remaining notes are on the crystal's structure and ground state.", "The gap in r²SCAN+rVV10 is typically 20 to 30% too narrow, by our tests."], "caution": "Some of these results are doubtful; see the notes after them.", "structure": {"cell": {"a": 7.293, "b": 8.683, "c": 9.424, "alpha": 103.57, "beta": 102.9, "gamma": 107.46}, "sites": [["Ba", "2i", 0.1308, 0.4759, 0.2893], ["Ba", "2i", 0.1627, 0.991, 0.2951], ["Y", "2i", 0.4977, 0.2295, 0.998], ["Al", "2i", 0.3044, 0.3717, 0.6899], ["Se", "2i", 0.008, 0.7582, 0.5057], ["Se", "2i", 0.2037, 0.9108, 0.9453], ["Se", "2i", 0.2117, 0.4076, 0.9252], ["Se", "2i", 0.4815, 0.6499, 0.6876], ["Se", "2i", 0.488, 0.1866, 0.6852]], "relaxed_in": "r²SCAN+rVV10", "starting_structure": "a guess, made by putting other elements into another crystal's structure, and relaxing or resizing it with learned potentials"}, "values": {"host_band_gap_eV": 2.53, "stable_charges": [1, 0], "further_charges_may_be_stable": true, "transition_levels": [{"charges": "+1/0", "above_valence_band_eV": 1.91, "below_conduction_band_eV": 0.62, "kind": "electron localised at the defect"}], "formation_energy_with_fermi_level_at_valence_band_top_eV": {"+1": -1.57, "0": 0.34, "-1": 3.42}, "formation_energy_with_fermi_level_in_mid_gap_eV": -0.3, "growth_for_these_energies": {"favours_the_defect": "most", "chemical_potentials_from_elements_at_0_K_eV": {"Zr": -1.42, "Y": -3.12}, "in_equilibrium_with": ["solid Ba₅Al₂Se₈ (structure by analogy)", "solid BaAl₂Se₄ from the Materials Project", "solid ZrAl₃ from the Materials Project", "solid BaZrSe₃ from the Materials Project"]}, "unpaired_electrons": {"+1": 0, "0": 1}, "capture_of_a_carrier": {"charge_before": 0, "captures": "hole", "zero_phonon_line_eV": 1.91, "relaxation_energy_eV": 0.43, "mean_phonon_energy_meV": 21, "huang_rhys_factor": 20.0, "classical_barrier_to_nonradiative_capture_eV": 1.27, "emission_peak_if_radiative_eV": 1.48, "emission_width_at_300_K_eV": 0.36}}, "ground_state": {"method": "r²SCAN+rVV10", "program": "our DFT code", "energy_above_hull_meV_per_atom": 0, "magnetic_order": "none"}, "notes_on_the_results": {"notes": ["Aligned by the mean electrostatic potential, HSE06's valence-band top lies 0.30 eV below r²SCAN+rVV10's, and its conduction-band bottom 0.17 eV above r²SCAN+rVV10's, whose gap is 2.06 eV with the supercell's settings. Unless it is said below, a deep level stays put while those edges move, so its depth changes by that edge's shift.", "At the level (+1/0) the electron is localised on a single Zr (one with 6 Se neighbours). Its energy is taken from the orbital that it fills, in the distorted cell with that orbital empty, since r²SCAN would spread it out, and moves with the conduction-band bottom from r²SCAN to HSE06. It isn't known whether the defect can turn negative, since no starting structure put a second electron into the first one's distortion.", "At a charge of +1, it has 6 Se at 2.60 to 2.95 Å, where Y had 6 Se at 2.80 to 3.03 Å. At a charge of 0 the defect has the localised electron. 70% of its orbital is on one Zr, with 11% on one Y nearby. The Zr's 6 bonds to Se, of 2.60 to 2.95 Å, lengthen by between 0.03 and 0.08 Å.", "Where a closed shell's last filled and first empty orbitals lay close in energy and were at least partly localised, our DFT code relaxed it in r²SCAN+rVV10 both without spin and as a triplet. For the charge of −1, where they lay 0.37 eV apart, the triplet was then relaxed in VASP too, and there it lies 0.06 eV lower than the closed shell, and so takes its place. So the spin at −1 is unsure in r²SCAN+rVV10. No state with opposed spins and no net moment was sought.", "At a charge of 0 the defect can capture a hole from the valence-band top, which frees 1.91 eV. The atoms then move, by 3.1 amu^½ Å in mass-weighted distance, and give 0.43 eV to phonons, so the emission peaks at 1.48 eV. Of that relaxation, 0.17 eV is the correction for the cell's size, mostly for the ions' polarisation beyond it. The motion and its forces are only those within the cell. By the forces that set off that motion, the phonons' mean energy is 21 meV, and so the Huang–Rhys factor is 20. That makes the band 0.23 eV wide at half its height in the cold, and 0.36 eV at 300 K. The two states' parabolas cross 1.3 eV up, which is the classical barrier to capture without light. Any error in HSE06's gap passes into these energies. Stiff modes rule the phonons' mean energy, so the Huang–Rhys factor is a lower bound. This isn't the light of a transition within Zr's own d or f shells, which wasn't calculated. In our tests in GaN, this method's emission peaks were 0.15 to 0.9 eV too low.", "With the Fermi level less than 1.57 eV above the valence-band top its energy is below zero, so it would form until it had pushed the Fermi level back.", "Only the nearest neighbours are listed, so longer bonds may be left out. HSE06 often makes so wide a gap too narrow, by a few tenths of an eV or, in the widest, by over 2 eV, so levels may lie further from one edge or both than is given, and one just inside the true gap may be missed. The edges' error also passes into the formation energies of charged states, and of those with a shallow or localised carrier."], "on_the_method": {"known_error": "Twenty donors' levels were 0.15 eV from measured ones on average, but the seven deeper than 0.1 eV were 0.4 off and the worst 1.4; formation energies were 0.5 eV off for Schottky and Frenkel pairs, nearly all in halides, and a like calculation of neutral oxygen vacancies was 0.8 eV off."}}, "run_times": {"this_property": ["Our DFT code, r²SCAN single point (18 atoms, 24 k-points): 19 s on 4 vCPUs (AMD EPYC).", "Our DFT code, r²SCAN single point (18 atoms, 80 k-points): 17 s on 16 vCPUs (AMD EPYC).", "Our DFT code, r²SCAN single point with band energies, 3 runs (18 atoms, 24 k-points): from 10 s (bands at 14 k-points) to 22 s (bands at 93 k-points) on 16 vCPUs (AMD EPYC), summing to 44 s.", "Our DFT code, HSE06 single point with band energies (18 atoms, 24 k-points, bands at 1 k-point): 3.9 min on 32 vCPUs (Intel Xeon).", "Our DFT code, r²SCAN single point with band energies (18 atoms, 36 k-points, bands at 4 k-points): 8 s on 16 vCPUs (AMD EPYC).", "Our DFT code, r²SCAN DFPT Γ-point phonons, permittivity and Born charges with their ground state (18 atoms, 36 k-points, further k-points of its own for the field's response): 94 s on 16 vCPUs (AMD EPYC).", "pydefect, finite-size charge corrections, 18 runs: 1 to 3 s each on 4 vCPUs (AMD EPYC), summing to 39 s.", "Our DFT code, r²SCAN+rVV10 relaxation of a supercell's atoms, to compare its spins, 2 runs (54 atoms, 1 k-point): 73 s (3 steps) and 4.4 min (spin-polarised, 4 steps) on 4 vCPUs (Intel Xeon).", "Its runs, timed or not, include those on the perfect crystal, and any on an element, but not those behind its hull of competing phases."]}}